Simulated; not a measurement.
{"formula": "Ag2CuSiTe4", "space_group": "I-4", "property": "orbital make-up of the electronic states", "method": {"name": "r²SCAN+rVV10, with Löwdin's projections of the states", "program": "our DFT code", "known_error": "In our tests on 61 crystals, our DFT code and VASP agreed within 0.05 eV on a centre and 1 point on a share nine times in ten, but another choice of orbitals often changes a share by 10 to 60% of itself, and typically moves a centre by 0.1 eV, or by 0.3 for an early metal's d and 0.7 for a metal's p."}, "notes": ["Our DFT code projects the states on free atoms' orbitals, made orthogonal by Löwdin's method, and our own script averages over energy, so counts and shares are approximate.", "A shell's centre is the mean energy of the middle 80% of its filled states, over all its element's atoms, and its marks are the means around their 10% and 90% points. Its count includes its share of the bonds, so a formally empty shell has one too.", "Energies are from the Fermi level, and states are counted down to −12 eV, or −17 for Si 3p, Te 5s and Te 5p. A shell may have gaps between its marks, so its centre is a mean and needn't be a level. Weight in a distant band can pull a mark far out, and the centre too.", "Densities of states are of both spins, and are converged to about 5%, except beside narrow peaks and in dips. Those at the Fermi level are averaged over about 0.1 eV, so beside a steep edge they take in its tail.", "The rest of the states lies in shells that aren't named, such as most elements' outer s, or in no orbital, as between the atoms. Most metals' empty p shells aren't projected on, so their neighbours' counts and shares take in part of that weight.", "These states are calculated without spin–orbit coupling, which would split Te 5p."], "structure": {"cell": {"a": 6.202, "c": 11.744}, "sites": [["Ag", "2a", 0, 0, 0], ["Ag", "2c", 0, 0.5, 0.25], ["Cu", "2b", 0, 0, 0.5], ["Si", "2d", 0, 0.5, 0.75], ["Te", "8g", 0.2212, 0.252, 0.6237]], "relaxed_in": "r²SCAN+rVV10", "starting_structure": "a calculated one from the Alexandria database"}, "values": {"filled_shells": {"Ag 4d": {"electrons_per_atom": 9.8, "centre_eV": -4.08, "lower_mark_eV": -4.8, "upper_mark_eV": -2.4}, "Cu 3d": {"electrons_per_atom": 9.8, "centre_eV": -2.42, "lower_mark_eV": -3.5, "upper_mark_eV": -1.1}, "Si 3p": {"electrons_per_atom": 2.5, "centre_eV": null, "lower_mark_eV": null, "upper_mark_eV": -1.7}, "Te 5s": {"electrons_per_atom": 1.8, "centre_eV": -11.35, "lower_mark_eV": -12.5, "upper_mark_eV": -6.5}, "Te 5p": {"electrons_per_atom": 4.5, "centre_eV": -2.83, "lower_mark_eV": -5.3, "upper_mark_eV": -0.5}}, "states_at_the_fermi_level_per_eV_per_atom": 0.75, "mean_states_per_eV_per_atom_in_ranges_from_the_fermi_level": {"−1.5 to 0 eV": 0.72, "−0.3 to 0 eV": 0.71, "0 to 0.3 eV": 0.38, "0 to 1.5 eV": 0.084}, "shares_at_the_fermi_level_percent": {"Te 5p": 72, "Cu 3d": 12, "Ag 4d": 10, "Si 3p": 1, "Te 5s": 1, "the rest": 4}, "states_at_the_fermi_level_per_eV_per_atom_of_its_element": {"Ag 4d": 0.3, "Cu 3d": 0.69, "Si 3p": 0.06, "Te 5s": 0.008, "Te 5p": 1.08}}, "ground_state": {"method": "r²SCAN+rVV10", "program": "our DFT code", "energy_above_hull_meV_per_atom": 19, "magnetic_order": "none"}, "notes_on_the_results": {"notes": ["Part of Si 3p lies far down, among the s bands, which pull its lower mark down to −11.4 eV, and can pull its centre too, which comes out at −4.98 eV, so neither is given as a value.", "Within 1.5 eV of the Fermi level the density of states, per eV and atom and averaged over about 0.1 eV, is highest (0.90) at −1.15 eV. It stays above half of that from −2.88 to +0.13 eV, which reaches beyond those 1.5 eV. Unaveraged, it is under 0.002, as in a gap or a very light band, from about +0.48 to +1.48 eV."]}, "run_times": {"this_property": ["Our DFT code, r²SCAN+rVV10 single point with density of states (8 atoms, 7×7×7 k-mesh, 12×12×12 k-mesh for the density of states): 46 s on 16 vCPUs (AMD EPYC)."]}}